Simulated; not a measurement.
{"material": "amorphous Dy₀.₈Al₀.₂O₁.₅ on monolayer MoS₂", "family": "amorphous insulators on monolayer channels", "design": {"channel": "MoS2", "host": "Dy", "guest": "Al", "share": 0.2, "nitrogen": 0}, "what": "one periodic stack of amorphous Dy₀.₈Al₀.₂O₁.₅ and monolayer MoS₂, with two interfaces", "formula": "Al9Dy35Mo12H8O70S24", "method": "A stack is periodic, with one perfect trigonal prismatic sheet of 12 formula units between the two faces of a film of the insulator. The film was melted and quenched alone by the learned potential PET-MAD, with every mass set to 25 u, and four hydrogens on each face, which extra anions balance (two H₂O in an oxide). Restraints kept it within 21 Å, the anions apart, and each hydrogen on an anion near its face. That potential, with D3's dispersion, laid the sheet on the film and set the stack's height. Then r²SCAN+rVV10 relaxed its atoms for up to about eight steps at Γ, and r²SCAN at one other k-point lined up the sheet and the film's middle by the potentials at their atoms. The insulator's edges are medians over 6 cells of the glass alone, which PET-MAD quenched and r²SCAN relaxed. They are from PBE0 with 1/ε∞ of exact exchange, in one snapshot of PET-MAD's zero-point and 300 K vibrations. The sheet is cut from the 2H crystal, as r²SCAN+rVV10 relaxes that. Its edges are the free sheet's in HSE06, each moved as spin–orbit coupling moves r²SCAN's. The code is our DFT code, but for the crystal, the spin–orbit shifts and the glass's ε∞, which are VASP's.", "check_against_measurements": {"summary": "This method failed its check, against 20 barriers for holes by photoemission on MoS₂ and WS₂ of one or more layers. A change of insulator was 1.31 eV off (root mean square), where 0.5 was allowed and predicting no change gives 1.28. The values were 1.0 eV off, and the worst, one each of TiO₂ and ZnO, 2.5 eV. Three changes of channel on silica were 0.95 eV off, against 0.57. Six conduction edges by internal photoemission were from 0.4 eV too low to 1.4 eV too high. These figures are from before hydrogen was tethered to the anions in the melt. The channel's gap, which the barrier for electrons subtracts, is unchecked, as are the density, the permittivity and the bonds.", "properties": {}}, "known_limit": "Where our DFT code holds a lanthanide's 4f shell in the core, it uses pslibrary's PAW files with an added f projector. That projector was set by agreement with VASP, so a repeat in VASP isn't wholly independent.", "caveats": ["The barriers rest on the dipoles of the film's faces, which the potential and the assumed amount of hydrogen set, and the standard errors leave that out. The potential feels no long-range field, and nothing keeps a film unpolarised. So a stack's barriers are for the film's middle, between faces whose own can differ by 2 eV. An insulator that is grown on a sheet may meet it quite differently, and its screening of the sheet's gap isn't included.", "A stack has a gap if r²SCAN gives it over 0.3 eV at its one k-point. The others are averaged in, and the mean is unsound if they are the majority.", "The learned potential treated Dy as Y. DFT has Dy with its 4f shell in the core, so the edges leave out any 4f levels.", "By our own rule, a cell is partly crystallised if its cations' strongest Bragg peak is over half a perfect crystal's. Glassy ones have 0.15 to 0.4 of it, and some lie between.", "The hybrid's gaps of these glasses can miss those of real films by about 2 eV either way. Silica's is 9.9 eV against a measured 8.9 (Afanas'ev and Stesmans, 2000).", "The quick quench leaves defects in some films, such as molecules of water, or silicon with under four anions."], "this_stack": {"electron_barrier_ev": 2.989, "hole_barrier_ev": 0.656, "r2scan_gap_at_one_k_point_ev": 1.375}, "mean_of_all_stacks": {"electron_barrier_ev": 3.401, "hole_barrier_ev": 0.244, "percent_with_a_gap": 100.0}, "partly_crystallised": false, "strongest_bragg_peak_of_the_cations": 0.254, "closest_pair_across_without_hydrogen": {"atoms": "S–O", "angstrom": 2.74}, "hydrogens_on_no_anion": 0, "oxygens_with_two_or_more_hydrogens": 0, "quench_ps": 14.1, "structure_from_learned_potential": {"lattice_angstrom": [[11.0, 0.0, 0.0], [-5.5, 9.526, 0.0], [0.0, 0.0, 23.371]], "sites_fractional": [["Mo", 0.1953, 0.7006, 0.0667], ["S", 0.86, 0.3648, 0.0047], ["S", 0.8615, 0.3685, 0.1352], ["Mo", 0.3628, 0.0335, 0.0676], ["S", 0.0284, 0.6975, 1.0], ["S", 0.0289, 0.7009, 0.1333], ["Mo", 0.1945, 0.1991, 0.0673], ["S", 0.863, 0.8686, 0.9994], ["S", 0.8659, 0.8681, 0.1313], ["Mo", 0.3621, 0.5339, 0.0669], ["S", 0.0284, 0.2007, 0.0007], ["S", 0.0282, 0.1976, 0.1343], ["Mo", 0.529, 0.8676, 0.0673], ["S", 0.1936, 0.5316, 0.0007], ["S", 0.1969, 0.5363, 0.1331], ["Mo", 0.5309, 0.3666, 0.0677], ["S", 0.1979, 0.0355, 0.0003], ["S", 0.1946, 0.0328, 0.1335], ["Mo", 0.6963, 0.7009, 0.0658], ["S", 0.3626, 0.3663, 0.0012], ["S", 0.3628, 0.3671, 0.1333], ["Mo", 0.8619, 0.0342, 0.0668], ["S", 0.5276, 0.701, 0.0003], ["S", 0.5293, 0.7004, 0.1326], ["Mo", 0.6934, 0.1976, 0.0695], ["S", 0.3631, 0.8676, 0.0005], ["S", 0.3613, 0.8664, 0.1341], ["Mo", 0.8623, 0.5348, 0.0678], ["S", 0.5307, 0.1994, 0.0015], ["S", 0.527, 0.1997, 0.1352], ["Mo", 0.0304, 0.8664, 0.0659], ["S", 0.6971, 0.5333, 0.0005], ["S", 0.6967, 0.5366, 0.1335], ["Mo", 0.0288, 0.3657, 0.0686], ["S", 0.6953, 0.0348, 0.0012], ["S", 0.6952, 0.0307, 0.1349], ["O", 0.2117, 0.8892, 0.7901], ["Dy", 0.4496, 0.0782, 0.7783], ["Al", 0.092, 0.0111, 0.6664], ["Dy", 0.7346, 0.2863, 0.6901], ["O", 0.4918, 0.9907, 0.2949], ["O", 0.0231, 0.1434, 0.5387], ["O", 0.3347, 0.1757, 0.8174], ["Al", 0.146, 0.7714, 0.8488], ["O", 0.041, 0.5642, 0.2766], ["O", 0.2448, 0.3672, 0.8586], ["O", 0.3768, 0.5427, 0.5549], ["Dy", 0.3334, 0.9231, 0.4393], ["Dy", 0.2756, 0.0044, 0.2967], ["O", 0.8904, 0.3347, 0.8795], ["O", 0.4181, 0.1148, 0.5065], ["Dy", 0.0293, 0.2507, 0.709], ["Dy", 0.3404, 0.2806, 0.3967], ["O", 0.0608, 0.3749, 0.4884], ["O", 0.7916, 0.511, 0.684], ["O", 0.2089, 0.6577, 0.4052], ["Dy", 0.6607, 0.6017, 0.3946], ["O", 0.4469, 0.8918, 0.7286], ["O", 0.4399, 0.793, 0.486], ["O", 0.2356, 0.4221, 0.6703], ["O", 0.7455, 0.9076, 0.5326], ["Dy", 0.7709, 0.4531, 0.8437], ["O", 0.3545, 0.2832, 0.5974], ["Dy", 0.462, 0.1517, 0.5986], ["O", 0.6207, 0.6584, 0.4813], ["O", 0.0015, 0.6084, 0.8251], ["Dy", 0.2013, 0.1023, 0.5191], ["Dy", 0.5033, 0.4439, 0.5283], ["Dy", 0.3844, 0.337, 0.6934], ["O", 0.9162, 0.6413, 0.5761], ["O", 0.4924, 0.2067, 0.6936], ["O", 0.1705, 0.3702, 0.3695], ["O", 0.1512, 0.0794, 0.4302], ["Dy", 0.6564, 0.9019, 0.4441], ["O", 0.1105, 0.6785, 0.6746], ["O", 0.1443, 0.8403, 0.4959], ["O", 0.4733, 0.4522, 0.7749], ["Dy", 0.7955, 0.1573, 0.8126], ["O", 0.9887, 0.8777, 0.7179], ["Dy", 0.1754, 0.3669, 0.5779], ["Dy", 0.2797, 0.6474, 0.6898], ["O", 0.622, 0.4173, 0.2542], ["O", 0.7755, 0.1122, 0.7173], ["O", 0.1594, 0.861, 0.3646], ["Dy", 0.9663, 0.6737, 0.7372], ["O", 0.5573, 0.3926, 0.4432], ["Al", 0.3838, 0.3478, 0.8365], ["O", 0.4652, 0.4822, 0.3515], ["O", 0.9434, 0.3098, 0.625], ["O", 0.6143, 0.7594, 0.7639], ["O", 0.8942, 0.0715, 0.4248], ["O", 0.6412, 0.7936, 0.3662], ["O", 0.7338, 0.7837, 0.2466], ["O", 0.1512, 0.5743, 0.5562], ["Dy", 0.8264, 0.7628, 0.525], ["Dy", 0.7953, 0.912, 0.7196], ["Dy", 0.9266, 0.7935, 0.286], ["O", 0.8905, 0.8042, 0.4336], ["O", 0.8527, 0.4866, 0.4645], ["Dy", 0.4332, 0.4299, 0.2646], ["O", 0.1871, 0.1539, 0.7151], ["Al", 0.982, 0.9769, 0.4044], ["Dy", 0.5296, 0.7532, 0.5662], ["O", 0.6515, 0.8767, 0.645], ["Dy", 0.659, 0.2686, 0.454], ["O", 0.3904, 0.8215, 0.6171], ["O", 0.8734, 0.2361, 0.2739], ["Dy", 0.4542, 0.7883, 0.8187], ["O", 0.2592, 0.718, 0.8753], ["O", 0.9598, 0.0516, 0.6496], ["Dy", 0.9239, 0.4346, 0.5428], ["O", 0.8445, 0.6085, 0.3438], ["Al", 0.5586, 0.1088, 0.3516], ["O", 0.1908, 0.3875, 0.2496], ["Al", 0.608, 0.6179, 0.7992], ["Al", 0.9502, 0.1948, 0.4803], ["Al", 0.5347, 0.9362, 0.6634], ["O", 0.2735, 0.2115, 0.2981], ["Dy", 0.1595, 0.7666, 0.585], ["Dy", 0.813, 0.0835, 0.5942], ["Dy", 0.0603, 0.2098, 0.308], ["O", 0.6653, 0.3681, 0.5805], ["O", 0.412, 0.6483, 0.272], ["O", 0.7037, 0.2761, 0.3606], ["Dy", 0.5836, 0.8425, 0.2866], ["O", 0.6624, 0.6219, 0.5932], ["O", 0.5728, 0.0155, 0.8335], ["O", 0.5466, 0.403, 0.8785], ["O", 0.4122, 0.1199, 0.3767], ["O", 0.5429, 0.6606, 0.8632], ["O", 0.5735, 0.0323, 0.4157], ["O", 0.2843, 0.606, 0.7757], ["O", 0.1109, 0.8543, 0.2428], ["O", 0.2955, 0.3316, 0.4861], ["O", 0.6193, 0.0986, 0.6258], ["O", 0.687, 0.2817, 0.7844], ["O", 0.768, 0.6216, 0.7978], ["O", 0.9767, 0.9845, 0.3291], ["Al", 0.7565, 0.5394, 0.6144], ["Dy", 0.7969, 0.4142, 0.2897], ["Dy", 0.1346, 0.4827, 0.84], ["O", 0.1862, 0.9862, 0.6108], ["O", 0.9345, 0.0638, 0.7895], ["Dy", 0.0126, 0.6791, 0.4159], ["Dy", 0.2675, 0.5547, 0.4699], ["O", 0.0721, 0.8725, 0.8793], ["O", 0.9816, 0.3586, 0.7707], ["O", 0.7966, 0.1961, 0.5093], ["Dy", 0.1145, 0.0271, 0.8022], ["Dy", 0.2211, 0.5596, 0.3206], ["H", 0.1638, 0.4181, 0.2158], ["H", 0.7106, 0.7489, 0.2081], ["H", 0.0746, 0.6584, 0.2608], ["H", 0.8689, 0.221, 0.2332], ["H", 0.0115, 0.8459, 0.912], ["H", 0.5376, 0.4078, 0.9193], ["H", 0.4949, 0.5973, 0.8941], ["H", 0.8799, 0.3134, 0.9199]]}, "structure_after_r2scan": {"lattice_angstrom": [[11.0, 0.0, 0.0], [-5.5, 9.526, 0.0], [0.0, 0.0, 23.371]], "sites_fractional": [["Mo", 0.166, 0.7291, 0.0709], ["S", 0.8313, 0.3956, 0.005], ["S", 0.8325, 0.3967, 0.1385], ["Mo", 0.3317, 0.0618, 0.0709], ["S", 0.9992, 0.7281, 0.0039], ["S", 0.9983, 0.73, 0.1372], ["Mo", 0.1672, 0.2294, 0.0705], ["S", 0.8338, 0.8975, 0.0023], ["S", 0.834, 0.8978, 0.1358], ["Mo", 0.3335, 0.5634, 0.0705], ["S", 0.0012, 0.231, 0.0037], ["S", 0.9991, 0.228, 0.1371], ["Mo", 0.4988, 0.8967, 0.0699], ["S", 0.1658, 0.562, 0.0038], ["S", 0.1674, 0.5634, 0.1379], ["Mo", 0.5, 0.3959, 0.0704], ["S", 0.1673, 0.0639, 0.0033], ["S", 0.1649, 0.0616, 0.1379], ["Mo", 0.6669, 0.7309, 0.0692], ["S", 0.3336, 0.3964, 0.0036], ["S", 0.3349, 0.3965, 0.1374], ["Mo", 0.833, 0.0634, 0.0696], ["S", 0.4984, 0.7299, 0.003], ["S", 0.5015, 0.7316, 0.1367], ["Mo", 0.6653, 0.2286, 0.0716], ["S", 0.3312, 0.8956, 0.0035], ["S", 0.3324, 0.8957, 0.1379], ["Mo", 0.8324, 0.5631, 0.0705], ["S", 0.4993, 0.2277, 0.0044], ["S", 0.4983, 0.229, 0.1381], ["Mo", 0.0001, 0.8968, 0.0698], ["S", 0.6666, 0.5631, 0.0031], ["S", 0.6656, 0.5637, 0.1363], ["Mo", 0.9999, 0.3966, 0.0712], ["S", 0.6657, 0.0638, 0.0034], ["S", 0.6661, 0.0613, 0.1376], ["O", 0.2204, 0.8777, 0.7853], ["Dy", 0.4608, 0.0668, 0.7751], ["Al", 0.1021, 0.004, 0.6636], ["Dy", 0.7427, 0.2763, 0.6871], ["O", 0.4981, 0.9705, 0.2951], ["O", 0.0274, 0.1081, 0.535], ["O", 0.3471, 0.1692, 0.8132], ["Al", 0.1606, 0.764, 0.8455], ["O", 0.028, 0.574, 0.2691], ["O", 0.2571, 0.3576, 0.8573], ["O", 0.3727, 0.5273, 0.5459], ["Dy", 0.3636, 0.9047, 0.4489], ["Dy", 0.2665, 0.0007, 0.3003], ["O", 0.8978, 0.3267, 0.8792], ["O", 0.4265, 0.0921, 0.5074], ["Dy", 0.0416, 0.2465, 0.7047], ["Dy", 0.3679, 0.2617, 0.4017], ["O", 0.0882, 0.3577, 0.4984], ["O", 0.807, 0.5029, 0.6814], ["O", 0.2248, 0.689, 0.3993], ["Dy", 0.6667, 0.5929, 0.3972], ["O", 0.4556, 0.8801, 0.7254], ["O", 0.4609, 0.7845, 0.4815], ["O", 0.2517, 0.4146, 0.6679], ["O", 0.7487, 0.9008, 0.5318], ["Dy", 0.7828, 0.4428, 0.8389], ["O", 0.3793, 0.2881, 0.6023], ["Dy", 0.4682, 0.145, 0.5982], ["O", 0.635, 0.6492, 0.4845], ["O", 0.0149, 0.6002, 0.8226], ["Dy", 0.2014, 0.0687, 0.5108], ["Dy", 0.5205, 0.4363, 0.5286], ["Dy", 0.3963, 0.3271, 0.6969], ["O", 0.927, 0.6361, 0.5736], ["O", 0.5021, 0.1963, 0.6935], ["O", 0.1693, 0.4066, 0.3779], ["O", 0.1537, 0.0859, 0.4213], ["Dy", 0.6828, 0.8999, 0.4418], ["O", 0.1202, 0.6581, 0.6688], ["O", 0.148, 0.8478, 0.4911], ["O", 0.4906, 0.448, 0.7765], ["Dy", 0.8104, 0.1486, 0.8096], ["O", 0.9992, 0.867, 0.7134], ["Dy", 0.2028, 0.3332, 0.5749], ["Dy", 0.2948, 0.636, 0.6879], ["O", 0.6122, 0.4154, 0.254], ["O", 0.7919, 0.1073, 0.7142], ["O", 0.0968, 0.8553, 0.3565], ["Dy", 0.9824, 0.6657, 0.734], ["O", 0.5782, 0.3824, 0.4462], ["Al", 0.3979, 0.3398, 0.8362], ["O", 0.4646, 0.4657, 0.3597], ["O", 0.9579, 0.3042, 0.6232], ["O", 0.6215, 0.7487, 0.7593], ["O", 0.9134, 0.079, 0.4171], ["O", 0.6425, 0.7761, 0.3667], ["O", 0.7302, 0.755, 0.2473], ["O", 0.1562, 0.6091, 0.525], ["Dy", 0.8396, 0.7668, 0.5275], ["Dy", 0.806, 0.9045, 0.7165], ["Dy", 0.9352, 0.7805, 0.2865], ["O", 0.8882, 0.8033, 0.4352], ["O", 0.8756, 0.4685, 0.4598], ["Dy", 0.4192, 0.4216, 0.2731], ["O", 0.1949, 0.1447, 0.713], ["Al", 0.9937, 0.9581, 0.3943], ["Dy", 0.5364, 0.7372, 0.5628], ["O", 0.6602, 0.8687, 0.6422], ["Dy", 0.684, 0.2613, 0.4536], ["O", 0.3956, 0.8048, 0.6132], ["O", 0.8892, 0.2549, 0.2854], ["Dy", 0.4691, 0.7795, 0.8165], ["O", 0.2737, 0.7119, 0.8735], ["O", 0.971, 0.0454, 0.6468], ["Dy", 0.9486, 0.4303, 0.5412], ["O", 0.841, 0.5943, 0.3472], ["Al", 0.5562, 0.0859, 0.3523], ["O", 0.1767, 0.3731, 0.2588], ["Al", 0.6269, 0.6157, 0.7966], ["Al", 0.9698, 0.1821, 0.4799], ["Al", 0.5395, 0.9231, 0.6593], ["O", 0.2729, 0.2061, 0.3076], ["Dy", 0.167, 0.7629, 0.5837], ["Dy", 0.8211, 0.0768, 0.593], ["Dy", 0.0552, 0.211, 0.3283], ["O", 0.6753, 0.3607, 0.5782], ["O", 0.4076, 0.6314, 0.2765], ["O", 0.6828, 0.2623, 0.3582], ["Dy", 0.5886, 0.8241, 0.2875], ["O", 0.6738, 0.6165, 0.5938], ["O", 0.5855, 0.0066, 0.8297], ["O", 0.5603, 0.3911, 0.8789], ["O", 0.3998, 0.0752, 0.3797], ["O", 0.5734, 0.6652, 0.8621], ["O", 0.5942, 0.0272, 0.4163], ["O", 0.2943, 0.598, 0.7745], ["O", 0.1238, 0.8563, 0.2383], ["O", 0.3132, 0.2971, 0.4904], ["O", 0.6253, 0.0889, 0.6243], ["O", 0.7002, 0.2721, 0.7807], ["O", 0.7849, 0.6158, 0.794], ["O", 0.9586, 0.9772, 0.3212], ["Al", 0.7682, 0.5315, 0.6123], ["Dy", 0.7875, 0.4112, 0.2918], ["Dy", 0.1469, 0.474, 0.8385], ["O", 0.1998, 0.9826, 0.6084], ["O", 0.9419, 0.0493, 0.7874], ["Dy", 0.0208, 0.6809, 0.4212], ["Dy", 0.2658, 0.5484, 0.462], ["O", 0.0931, 0.869, 0.8775], ["O", 0.9953, 0.3486, 0.7707], ["O", 0.8188, 0.1902, 0.5077], ["Dy", 0.1253, 0.018, 0.7986], ["Dy", 0.208, 0.5675, 0.3169], ["H", 0.1373, 0.3844, 0.2239], ["H", 0.6916, 0.6775, 0.2207], ["H", 0.073, 0.6641, 0.2488], ["H", 0.9103, 0.253, 0.2453], ["H", 0.0292, 0.8381, 0.9093], ["H", 0.542, 0.3556, 0.9175], ["H", 0.5472, 0.6106, 0.8966], ["H", 0.885, 0.3035, 0.9194]]}, "definitions": "The barrier for holes is the channel's valence edge less the insulator's, and that for electrons is the insulator's conduction edge less the channel's. By our own rule, the glass's valence edge passes over one filled level for every 20 anions, which in oxides usually puts it 0.2 to 0.7 eV under the highest, and with nitrogen can put it further. Its conduction edge passes over up to as many empty levels that are spread over fewer than ten atoms.", "run_times": ["r²SCAN and HSE06 on the channel in our DFT code, 2 runs (3 to 12 atoms): 8 to 30 s each on 16 vCPUs (AMD EPYC, Intel Xeon).", "melt, quench and vibrations of the glass with PET-MAD, 6 runs (100 atoms): 2,158 to 2,478 s each on 4 vCPUs (AMD EPYC).", "r²SCAN relaxation of the glass in our DFT code, 6 runs (100 atoms): 211 to 619 s each on 16 vCPUs (AMD EPYC).", "levels of the glass in our DFT code, once with HSE06 and twice with dielectric-dependent PBE0, 6 runs (100 atoms): 226 to 355 s each on 16 vCPUs (AMD EPYC, Intel Xeon).", "melt and quench of the film with PET-MAD, 16 runs (122 atoms): 1,691 to 2,180 s each on 4 vCPUs (AMD EPYC).", "relaxation of the sheet on the film with PET-MAD and D3, 16 runs (158 atoms): 403 to 738 s each on 4 vCPUs (AMD EPYC).", "r²SCAN+rVV10 relaxation of the stack in our DFT code, 15 runs (158 atoms): 76 to 154 s each on 16 vCPUs (AMD EPYC, Intel Xeon).", "r²SCAN+rVV10 relaxation of the stack in our DFT code, with no result as it stopped with an error, 2 runs: 87 to 173 s each on 16 vCPUs (AMD EPYC)."]}